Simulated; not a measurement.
{"formula": "Y6Ir5Au", "space_group": "Cmmm", "property": "magnetic ground state among collinear orders", "method": {"name": "r²SCAN", "program": "dft", "known_error": "On metals with no moment on V to Ni or in an f shell in our tests, it told rightly whether a magnet has a net moment or is an antiferromagnet in 4 of 7, gave moments to 7 of 18 that have no magnetic order, and made weak magnets' moments several times too large. Its competing phases and elements may have used any of our builds. Put on one zero, their energies agreed within 0.13 meV per atom in nine of ten, but about one magnetic run in fifty ended in another state."}, "notes": ["The moments are spins alone, and a site's is that within a sphere whose radius is about 0.4 of its atom's shortest bond.", "A label such as Ir1 counts that element's sites, in the structure's order.", "The values with spin–orbit coupling rest on a further run, with no atom moved and the spins started along c. All the others leave it out.", "The magnetic orders were compared without spin–orbit coupling, which is strong on Ir, and can change which is lowest."], "caution": "Some of these results are doubtful; see the notes after them.", "values": {"magnetic_order": "ferromagnetic", "kind_of_order_is_decided_in_this_method": false, "net_moment_μB_per_formula_unit": 0.79, "magnetisation_T": 0.037, "site_moments_μB": {"Ir1": 0.23, "Ir2": 0.34, "Ir3": 0.12}, "spin_polarisation_at_fermi_level_percent": -4, "with_spin_orbit": {"sizes_of_spin_moments_μB": {"Ir": {"from": 0.12, "to": 0.37}}, "net_spin_moment_μB_per_formula_unit": 0.9}, "without_it_on_the_same_k_points": {"sizes_of_spin_moments_μB": {"Ir": {"from": 0.13, "to": 0.42}}, "net_spin_moment_μB_per_formula_unit": 1.06}, "list_of_orders": [{"order": "parallel spins", "energy_meV_per_magnetic_atom": 0}, {"order": "spins opposed in half of the Ir2–Ir2 pairs at 3.46 Å (0.3 μB on only 2/3 of the Ir)", "energy_meV_per_magnetic_atom": 4.7}, {"order": "parallel spins with another filling of the orbitals", "energy_meV_per_magnetic_atom": 5.0}]}, "structure": {"cell": {"a": 4.878, "b": 14.633, "c": 6.872}, "sites": [["Y", "4k", 0, 0, 0.244], ["Y", "8n", 0, 0.3306, 0.2479], ["Ir", "2b", 0.5, 0, 0], ["Ir", "4i", 0, 0.1663, 0], ["Ir", "4j", 0, 0.1662, 0.5], ["Au", "2c", 0.5, 0, 0.5]], "relaxed_in": "r²SCAN", "starting_structure": "a calculated one from the Alexandria database"}, "ground_state": {"method": "r²SCAN", "program": "dft", "energy_above_hull_meV_per_atom": 13}, "notes_on_the_results": {"notes": ["By their coarse meshes of k-points, the list's energies can be several meV off.", "The polarisation is averaged over about 0.1 eV, and is negative since it favours the minority spin.", "The magnetic order is undecided, since the lowest states are too close to rank with confidence. One of them has opposed spins and no net moment, and the values are for another. DFT often gives a metal weak moments that the real one lacks, so this one's may not be real.", "This is the lowest state found from 14 collinear starts. The list's distances and energies, per magnetic atom, are from rougher runs with fewer k-points, on the structure relaxed from parallel spins. With the two compared states relaxed and with the full k-points, the best other state lies 0.3 meV per magnetic atom higher. The list leaves out further states, from +7.5 up. The atoms that count as magnetic here are 3/5 of the Ir.", "Its states at the Fermi level have no value with spin–orbit coupling, since the ground state and the further runs with it and without it don't all have the same net moment, which may or may not be the coupling's doing."]}}